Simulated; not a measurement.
{"formula": "Np2O5Cl4", "space_group": "P-1", "property": "band gap", "method": {"name": "HSE06, without phonons or spin–orbit coupling, but for the values that name the coupling", "program": "dft", "known_error": "In our three tests on gaps that end in an empty f level, HSE06 without spin–orbit coupling lay 0 to 1.1 eV above the measured optical gap."}, "notes": ["The change that spin–orbit coupling makes to the gap is from HSE06 made self-consistent with it.", "Coordinates of k are in the reciprocal axes of the conventional cell."], "caution": "The crystal's structure or ground state is in some doubt; see the notes after the results.", "structure": {"cell": {"a": 5.128, "b": 6.628, "c": 7.659, "alpha": 71.84, "beta": 77.55, "gamma": 85.03}, "sites": [["Np", "2i", 0.091, 0.8927, 0.2639], ["O", "1a", 0, 0, 0], ["O", "2i", 0.194, 0.2585, 0.6407], ["O", "2i", 0.3741, 0.047, 0.191], ["Cl", "2i", 0.1864, 0.792, 0.616], ["Cl", "2i", 0.3479, 0.5813, 0.1893]], "relaxed_in": "r²SCAN+rVV10", "starting_structure": "a calculated one from the Alexandria database"}, "values": {"band_gap_eV": 2.22, "gap_type": "indirect", "valence_top_at": "zone-boundary point k = (0.5, 0, 0.5)", "conduction_bottom_at": "Γ", "least_direct_gap_eV": 2.27, "least_direct_gap_at": "zone-boundary point k = (0.5, 0, 0.5)", "band_gap_with_spin_orbit_eV": 1.76, "gap_type_with_spin_orbit": "direct, or nearly so", "least_direct_gap_with_spin_orbit_eV": 1.76}, "ground_state": {"method": "r²SCAN+rVV10", "program": "dft", "energy_above_hull_meV_per_atom": 104, "band_gap_eV": 1.05, "band_gap_with_spin_orbit_eV": 0.7, "magnetic_order": "none"}, "notes_on_the_results": {"notes": ["The remaining notes are on the crystal's structure and ground state.", "The crystal's relaxation moved far from the starting structure."]}, "run_times": {"this_property": ["HSE06 single point with band energies, 2 runs (11 atoms): 32 s (18 k-points, bands at 1 k-point) and 4.2 min (72 k-points, bands at 4 k-points) on 16 vCPUs (Intel Xeon).", "HSE06+SOC single point with band energies (11 atoms, 18 k-points, bands at 1 k-point): 6.1 min on 16 vCPUs (Intel Xeon).", "Together these used 2.9 vCPU-hours."]}}